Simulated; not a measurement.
{"material": "amorphous Ta₄₅Si₃₀Hf₂₅ oxide", "family": "optical oxide films and glasses", "design": {"base": "Ta", "second": "Hf", "second_percent": 25, "third": "Si", "third_percent": 30, "fourth": null, "fourth_percent": 0}, "nominal_atomic_percent": {"Hf": 7.75, "O": 68.99, "Si": 9.3, "Ta": 13.95}, "method": "The learned potential PET-MAD-S 1.6 cooled 6 melts of about 100 atoms (starting temperature 4200 to 4500 K) at 92 to 98 K/ps, with its pressure corrected to DFT's, to 45% of their starting temperature, and then to 300 K in a few ps. r²SCAN+rVV10 then relaxed each glass's atoms and volume at 0 K. Springs kept the hot anions from pairing. So fast a quench leaves more disorder than a real glass has, and the composition may really crystallise or unmix. VASP then calculated the cells in r²SCAN+rVV10 at one k-point, without spin. A cell counts as relaxed if no force is over 0.15 eV/Å. A learned potential proposes how the ions follow a strain or a field, and directions in which it slides are pinned. That can leave one cell's modulus a fifth too high. The moduli are Voigt's averages, an upper bound. Neighbours are counted within 1.32 times the cation's usual distance to its three nearest anions, and their means are over the cations. The mean bond length averages each kind of bond's median. The formation energy is from the elements' crystals and molecules, whose runs had their own cutoff and k-meshes, with no correction. The electrons' responses are plain r²SCAN's. The spectrum is of independent electrons on a finer mesh, with the empty bands raised by HSE06's shift. Tauc's line is fitted where α is 30,000 to 200,000 per cm, and no gap is given where it ends well below the cells' lowest transitions. The index is at 633 nm, from ε∞ in a finite field, with that spectrum's dispersion.", "check_against_measurements": {"summary": "Against measurements on dense films and bulk glasses of oxides and oxynitrides, this method's mean error, and its root-mean-square error in a change, were: density 1% low and 5% (45 cases); Young's modulus 18% low and 21% (29 cases); index 1% high and 3% (34 cases); dielectric constant κ 3% low and 37% (76 cases); Tauc gap 13% low and 23% (31 cases, and 1 with no value). Over amorphous materials of all sorts, they were 1% high and 2% for 50 bond lengths, and 1% high and 13% for 53 coordination numbers. No formation energy or thermal conductivity was compared.", "properties": {"density": {"bar": "met", "least_change_taken_as_resolved": "12%"}, "Young's modulus": {"bar": "missed, with an error in a change of 21% (23% among films), against a bar of 11% and 64% for predicting no change", "least_change_taken_as_resolved": "26%"}, "refractive index": {"bar": "missed, with an error in a change of 4.1% among films, against a bar of 3.5% and 19% for predicting no change", "least_change_taken_as_resolved": "7%"}, "dielectric constant κ": {"bar": "missed, with an error in a change of 37% (45% among films), against a bar of 15% and 90% for predicting no change", "least_change_taken_as_resolved": "57%"}, "Tauc gap": {"bar": "missed, with an error in a change of 23%, against a bar of 9% and 39% for predicting no change", "least_change_taken_as_resolved": "26%"}, "mean bond length": {"bar": "missed, with an error in a change of 2.7% among films, against a bar of 2% and 22% for predicting no change", "least_change_taken_as_resolved": "4%"}, "mean coordination number": {"bar": "missed, with an error in a change of 13% (15% among films), against a bar of 10% and 69% for predicting no change", "least_change_taken_as_resolved": "17%"}}}, "density_g_per_cm3": {"mean": 6.245, "standard_error": 0.116, "cells": 6}, "youngs_modulus_gpa": {"mean": 81.633, "standard_error": 4.872, "cells": 6}, "refractive_index": {"mean": 1.886, "standard_error": 0.016, "cells": 4}, "static_dielectric_constant": {"mean": 12.289, "standard_error": 0.793, "cells": 4}, "tauc_gap_ev": {"mean": 5.076, "standard_error": 0.097, "cells": 4}, "mean_coordination": {"mean": 5.144, "standard_error": 0.037, "cells": 6}, "mean_bond_length_angstrom": {"mean": 1.908, "standard_error": 0.005, "cells": 6}, "formation_energy_ev_per_atom": {"mean": -3.146, "standard_error": 0.007, "cells": 6}, "reuss_lower_bound_on_youngs_modulus_gpa": 58.713, "neighbours": {"Hf": {"O": {"number": 5.872, "median_distance_angstrom": 2.073}}, "O": {"Hf": {"number": 0.663, "median_distance_angstrom": 2.073}, "Si": {"number": 0.541, "median_distance_angstrom": 1.625}, "Ta": {"number": 1.108, "median_distance_angstrom": 1.948}}, "Si": {"O": {"number": 4.018, "median_distance_angstrom": 1.625}}, "Ta": {"O": {"number": 5.488, "median_distance_angstrom": 1.948}}}, "spectrum": {"note": "Near and below the gap it includes the defect states that so fast a quench leaves.", "photon_energy_ev": [4.1, 4.6, 5.1, 5.6, 6.1, 6.6, 7.1, 7.6, 8.1], "epsilon_2": [0.0, 0.002, 0.053, 0.425, 1.529, 2.958, 3.752, 3.885, 3.653]}, "notes_on_the_results": {"remarks": ["HSE06's highest filled and lowest empty levels at Γ, which may be a defect's, lie 4.85, 4.61, 5.19, 4.95 eV apart in the cells. It puts the six levels on each side of the gap 1.11 eV further apart, on average, than r²SCAN does.", "Tauc's line is fitted to the cells' mean r²SCAN spectrum of independent electrons, raised by that much, where α is 30,000 to 200,000 cm⁻¹. α first reaches 10,000 cm⁻¹ at 5.25 eV and 100,000 cm⁻¹ at 5.85 eV.", "The cells' own indices are 1.883, 1.902, 1.840, 1.915, and those cells' mean density is 6.225 g/cm³."]}, "run_times": ["melt and quench on the learned potential PET-MAD-S 1.6 (with VASP's single points, to correct its pressure), 6 runs (100 to 103 atoms): 5,481 to 6,500 s each on 4 vCPUs (AMD EPYC).", "r²SCAN+rVV10 relaxation in VASP, 6 runs (100 to 103 atoms): 415 to 795 s each on 16 vCPUs (AMD EPYC, Intel Xeon).", "r²SCAN response to a field in VASP, 4 runs (100 atoms): 2,404 to 4,610 s each on 16 vCPUs (AMD EPYC).", "r²SCAN+rVV10 force constants in VASP, 4 runs (100 atoms): 477 to 1,068 s each on 16 vCPUs (AMD EPYC, Intel Xeon).", "r²SCAN+rVV10 elastic constants in VASP, 6 runs (100 to 103 atoms): 898 to 2,275 s each on 16 vCPUs (AMD EPYC, Intel Xeon).", "HSE06 levels in VASP, 4 runs (100 atoms): 171 to 336 s each on 16 vCPUs (AMD EPYC, Intel Xeon).", "r²SCAN optical spectrum in VASP, 4 runs (100 atoms): 476 to 1,187 s each on 16 vCPUs (AMD EPYC, Intel Xeon).", "r²SCAN response to a field in VASP (again, by damped steps, as the Born charges had missed their sum rule) (100 atoms): 1,612 s on 16 vCPUs (Intel Xeon)."]}